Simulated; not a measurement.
{"property": "energy of a planar fault", "host": "Si", "host_structure": "diamond-cubic", "fault": "intrinsic stacking fault on (1 1 1)", "condition": "2×10²⁰ free holes per cm³", "series": ["The intrinsic stacking fault on (1 1 1) in diamond-cubic Si, by free carriers"], "definition": "The energy is the excess over the perfect crystal, for each unit of the fault's area. The carriers have a uniform background of opposite charge in place of dopants, in the neutral crystal's lattice. The smearing weakens their binding, and a deep level can draw only on the carriers of this short cell.", "method": "r²SCAN, with plane waves and PAW, in a periodic cell of 28 atoms with no vacuum, and one fault in its 44 Å. The stacking defines the structure, so none was searched for. The atoms and the cell relaxed along the normal, keeping the threefold symmetry. The plane waves faded out smoothly about a cutoff of 300 eV, with Gaussian smearing of 0.1 eV, and energies are taken to zero width. It was relaxed on 13×13×1 k-points, and its energy is on 26×26×2. The DFT code's search for lower electronic states ran on each final structure, and included magnetic ones. HSE06, PBEsol and LDA repeated it as single points on r²SCAN's structures, at 300, 300 and 300 eV. The structures were scaled by 0.998 for PBEsol and 0.992 for LDA, which brings the pure host to that functional's own volume. HSE06 took the coarser mesh, and its energies add r²SCAN's change from that to the finer one. There is no spin–orbit coupling, and no vibration or temperature. Neighbours are listed out to 2.88 Å, or to 1.22 times the nearest one's distance if that is more.", "known_errors": "Against measured intrinsic, I2 and single Shockley faults in 20 semiconductors, the median error was 10% (6 mJ/m²) in r²SCAN, 11% in HSE06, 18% in PBEsol and 29% in LDA. r²SCAN missed by a factor of 1.7 to 4.6 in ZnO, where it was low, and in GaN, InN, BeO, ZnS and ZnSe, where it was high. Other stackings' energies weren't checked. Cells half as long again moved 14 faults' energies by 1.2 mJ/m² (0.5%) on average, and at most by 9 (2.5%). The effect of strain or of carriers hasn't been checked against measurements.", "fault_energy_mJ_per_m2": {"r2SCAN": 51.0, "HSE06": 49.3, "PBEsol": 31.2, "LDA": 32.7}, "agreement": "The methods agree on the sign. They span 19.8, or 48% of their mean size.", "at_the_fault_r2SCAN": {"energy_for_each_cell_of_the_plane_meV": 40.8, "area_of_that_cell_ang2": 12.84, "on_the_coarser_mesh_mJ_per_m2": 50.7, "expansion_along_the_normal_ang": 0.056, "layers_by_cubic_or_hexagonal_stacking": "cccccchhcccccc", "nearest_inequivalent_atoms": [{"element": "Si", "height_ang": -3.56, "stacking": "cubic", "neighbours_ang": "1 Si at 2.355, 3 Si at 2.360", "bader_charge_e": 0.01}, {"element": "Si", "height_ang": -2.77, "stacking": "hexagonal", "neighbours_ang": "3 Si at 2.360, 1 Si at 2.372", "bader_charge_e": 0.0}, {"element": "Si", "height_ang": -0.4, "stacking": "hexagonal", "neighbours_ang": "3 Si at 2.362, 1 Si at 2.372", "bader_charge_e": 0.0}]}, "perfect_crystal_r2SCAN": {"space_group": "Fd-3m (227)", "unstrained_cell_to_which_the_indices_refer": {"a_ang": 5.444, "b_ang": 5.444, "c_ang": 5.444, "alpha": 90.0, "beta": 90.0, "gamma": 90.0}, "bulk_modulus_at_fixed_shape_and_sites_GPa": 97, "unstrained_gap_eV": 0.77, "atoms": [{"element": "Si", "neighbours_ang": "4 Si at 2.358", "bader_charge_e": 0.0}]}, "structure_r2SCAN": {"space_group": "P-3m1 (164)", "cell_ang": [[3.85, 0.0, 0.0], [1.925, 3.334, 0.0], [0.0, 0.0, 44.064]], "atoms_ang": ["Si 0.000 0.000 -0.027", "Si 0.000 0.000 2.329", "Si 3.850 2.223 3.117", "Si 3.850 2.223 5.474", "Si 1.925 1.111 6.261", "Si 1.925 1.111 8.618", "Si 0.000 0.000 9.405", "Si 0.000 0.000 11.762", "Si 3.850 2.223 12.549", "Si 3.850 2.223 14.905", "Si 1.925 1.111 15.692", "Si 1.925 1.111 18.047", "Si 0.000 0.000 18.840", "Si 0.000 0.000 21.212", "Si 1.925 1.111 22.010", "Si 1.925 1.111 24.382", "Si 0.000 0.000 25.175", "Si 0.000 0.000 27.530", "Si 3.850 2.223 28.316", "Si 3.850 2.223 30.673", "Si 1.925 1.111 31.460", "Si 1.925 1.111 33.817", "Si 0.000 0.000 34.604", "Si 0.000 0.000 36.961", "Si 3.850 2.223 37.748", "Si 3.850 2.223 40.105", "Si 1.925 1.111 40.892", "Si 1.925 1.111 43.249"]}, "run_times": ["r²SCAN relaxation of the perfect crystal, in the DFT code (2 atoms): 6 s on 8 vCPUs (AMD EPYC).", "r²SCAN relaxation of a fault, with single points of it and of the perfect crystal, in the DFT code (28 atoms): 80 s on 16 vCPUs (AMD EPYC).", "HSE06 single points on r²SCAN's structures, in the DFT code (28 atoms): 16 s on one H200.", "PBEsol search for the perfect crystal's volume, in the DFT code (2 atoms): 4 s on 8 vCPUs (AMD EPYC).", "PBEsol single points on r²SCAN's structures, in the DFT code (28 atoms): 53 s on 16 vCPUs (AMD EPYC).", "LDA search for the perfect crystal's volume, in the DFT code (2 atoms): 4 s on 8 vCPUs (AMD EPYC).", "LDA single points on r²SCAN's structures, in the DFT code (28 atoms): 53 s on 16 vCPUs (AMD EPYC)."]}